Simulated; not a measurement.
{"formula": "Ca6Pd2Ga", "space_group": "Immm", "property": "plasma frequency and Fermi velocity", "method": {"name": "r²SCAN", "program": "The DFT code and BoltzTraP2 26.3.1", "known_error": "In our tests on 28 metals, its plasma frequencies missed the measured ones by 13% in the median and were mostly too high, most of all in the magnets Fe and FeSn, at 1.7 and 2.6 times the measured."}, "notes": ["BoltzTraP2 interpolated the bands from 3736 irreducible k-points. The sums over the Fermi surface are at 300 K, without spin–orbit coupling. The plasma frequency is Drude's, unscreened. All electrons are taken to have one mean free path λ, which isn't calculated. Correlations that make electrons heavier are left out.", "These are the figures of the magnetic order that is given, and can change much with that order."], "caution": "The crystal's structure or ground state is in some doubt; see the notes after the results.", "values": {"plasma_frequency_eV": 2.43, "rms_fermi_velocity_1e5_m_per_s": 3.34, "resistivity_times_mean_free_path_1e-16_ohm_m2": 31.3, "lowest_plasma_frequency_eV": 1.81, "highest_plasma_frequency_eV": 3.1, "resistivity_times_mean_free_path_along_best_axis_1e-16_ohm_m2": 21.7, "resistivity_times_mean_free_path_along_worst_axis_1e-16_ohm_m2": 46.9, "spin_polarisation_of_current_percent": -13}, "structure": {"cell": {"a": 9.607, "b": 9.806, "c": 10.91}, "sites": [["Ca", "8l", 0, 0.3125, 0.2454], ["Ca", "8m", 0.1828, 0, 0.1588], ["Ca", "8n", 0.2878, 0.3243, 0], ["Pd", "4g", 0, 0.1989, 0], ["Pd", "4i", 0, 0, 0.3705], ["Ga", "2b", 0, 0.5, 0.5], ["Ga", "2d", 0.5, 0, 0.5]], "relaxed_in": "r²SCAN", "starting_structure": "a calculated one from the Alexandria database"}, "ground_state": {"method": "r²SCAN", "program": "dft", "energy_above_hull_meV_per_atom": 44, "magnetic_order": "ferromagnetic"}, "notes_on_the_results": {"notes": ["The plasma frequency is 3.10 eV along b, 2.20 along a and 1.81 along c, with a root mean square of 2.43.", "The resistivity times λ is 21.7 × 10⁻¹⁶ Ω m² along b, 35.0 along a and 46.9 along c, with a harmonic mean of 31.3.", "The mean plasma frequency is 1.60 eV for the majority spin and 1.83 eV for the minority spin, which add in squares. In these sums the two spins have 0.18 and 0.40 states per eV and atom, with root-mean-square velocities of 3.90 and 3.04 × 10⁵ m/s. With one relaxation time, the current's spin polarisation is 13%, in favour of the minority spin.", "The remaining notes are on the crystal's structure and ground state.", "DFT often gives a metal weak moments that the real one lacks, so this one's may not be real."]}, "run_times": {"this_property": ["r²SCAN single point with band energies, 19 runs (18 atoms, 192 k-points, spin-polarised): from 47 s (bands at 38 k-points) to 6.8 min (bands at 320 k-points) on 16 vCPUs, summing to 76 min.", "BoltzTraP2, band interpolation and Boltzmann transport, 5 runs (18 atoms): from 3 s (18 bands, 38 irreducible k-points) to 26 s (19 bands, 1,331 irreducible k-points) on 4 vCPUs (AMD EPYC), summing to 50 s.", "BoltzTraP2, band interpolation and Boltzmann transport (18 atoms, 19 bands, 3,736 irreducible k-points): 78 s on 32 vCPUs (AMD EPYC).", "Together these used 21 vCPU-hours."]}}